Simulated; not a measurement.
{"formula": "La2Ir3CuGe4", "space_group": "P-4m2", "property": "relaxed structure and formation energy", "method": {"name": "r²SCAN", "program": "dft", "known_error": "On alloys and other crystals with few anions or none in our tests, it missed measured formation enthalpies by 0.05 eV per atom and volumes by 1.5% on average. Its competing phases and elements may have used any of our builds. Put on one zero, their energies agreed within 0.13 meV per atom in nine of ten, but about one magnetic run in fifty ended in another state."}, "notes": ["A learned potential took the relaxation's first steps, and DFT finished it. No distortion of lower symmetry was looked for, except any that an order of spins or orbitals brings, so the crystal may be unstable against one.", "The values with spin–orbit coupling rest on a further run, with no atom moved. All the others leave it out.", "The hull is built from a list of measured and predicted phases of these elements, in the same method. Most of those were relaxed by a learned potential and then loosely by DFT, which in a few left the potential's cell as it was.", "In our tests the cohesive energies of 22 transition metals missed by 0.4 eV per atom on average, and a compound carries its elements' errors in proportion.", "The states at the Fermi level are averaged over about 0.1 eV.", "A label such as Ir1 counts that element's sites, in the structure's order.", "The formation energy is relative to double hcp La, fcc Ir, fcc Cu and diamond Ge.", "Our list of phases has no other structure of this formula, so none was compared."], "values": {"formation_energy_eV_per_atom": -0.757, "energy_above_hull_meV_per_atom": 45, "cohesive_energy_eV_per_atom": 5.62, "band_gap_eV": 0.0, "states_at_fermi_level_per_eV_per_atom": 0.51, "unenhanced_sommerfeld_coefficient_mJ_per_K2_per_mol_of_atoms": 1.2, "density_g_per_cm3": 10.7, "volume_Å3_per_atom": 18.75, "magnetic_order": "none", "formation_energy_with_spin_orbit_eV_per_atom": -0.752, "band_gap_with_spin_orbit_eV": 0.0, "states_at_fermi_level_with_spin_orbit_per_eV_per_atom": 0.52, "dimensions_of_bonding": 3, "is_polar": false, "nearest_neighbours_Å": {"Ir–Ge": 2.46, "Cu–Ge": 2.52, "La–Ge": 3.28}, "neighbours": {"La": "8 Ge (4 at 3.28 and 4 at 3.31 Å), 6 Ir (4 at 3.29 and 2 at 3.34 Å) and 2 Cu at 3.34 Å [1 more Ge at 3.84 Å]", "Ir1": "4 Ge at 2.52 Å, 4 Cu at 3.06 Å and 4 La at 3.34 Å", "Ir2": "5 Ge (1 at 2.46 and 4 at 2.50 Å) and 4 La at 3.29 Å", "Cu": "4 Ge at 2.52 Å, 4 Ir at 3.06 Å and 4 La at 3.34 Å", "Ge1 and Ge2": "4 Ir at 2.50 Å, 4 Ge at 3.06 Å and 4 La at 3.28 Å", "Ge3": "3 Ir (1 at 2.46 and 2 at 2.52 Å), 2 Cu at 2.52 Å and 4 La at 3.31 Å [1 more La at 3.84 Å]"}, "shortest_distances_of_other_pairs_Å": {"Ir–Ir": 3.96}, "lowest_mixture_of_other_formulas": [{"formula": "LaIr2Ge2", "space_group": "P4/nmm", "share_of_atoms": 0.75, "formation_energy_eV_per_atom": -0.869, "structure_is_from": "the Materials Project"}, {"formula": "LaCu2Ge2", "space_group": "I4/mmm", "share_of_atoms": 0.25, "formation_energy_eV_per_atom": -0.601, "structure_is_from": "the Materials Project"}], "energy_above_that_mixture_meV_per_atom": 45}, "structure": {"cell": {"a": 4.323, "c": 10.03}, "sites": [["La", "2g", 0, 0.5, 0.2543], ["Ir", "1a", 0, 0, 0], ["Ir", "2g", 0, 0.5, 0.6255], ["Cu", "1b", 0.5, 0.5, 0], ["Ge", "1c", 0.5, 0.5, 0.5], ["Ge", "1d", 0, 0, 0.5], ["Ge", "2g", 0, 0.5, 0.8711]], "relaxed_in": "r²SCAN", "before_relaxation": {"source": "a calculated one from the Alexandria database", "space_group": "P-4m2", "cell": {"a": 4.347, "c": 10.116}, "sites": [["La", "2g", 0, 0.5, 0.2556], ["Ir", "1a", 0, 0, 0], ["Ir", "2g", 0, 0.5, 0.6264], ["Cu", "1b", 0.5, 0.5, 0], ["Ge", "1c", 0.5, 0.5, 0.5], ["Ge", "1d", 0, 0, 0.5], ["Ge", "2g", 0, 0.5, 0.871]]}}, "notes_on_the_results": {"notes": ["No lower state came from starting with parallel or opposed spins."]}, "run_times": {"relaxation_and_ground_state": ["The learned potential PET-MAD, first guess at the structure, which DFT may not use (10 atoms): 17 s on 4 vCPUs (Intel Xeon).", "r²SCAN single point, 9 runs (10 atoms): from 11 s (192 k-points, light settings) to 25 s (486 k-points) on 4 vCPUs (AMD EPYC), summing to 2.6 min.", "r²SCAN single point, 3 runs (20 atoms, spin-polarised, light settings): from 20 s (100 k-points) to 29 s (128 k-points) on 16 vCPUs (AMD EPYC), summing to 70 s.", "r²SCAN relaxation (10 atoms, 196 k-points, 6 steps): 31 s on 4 vCPUs (AMD EPYC).", "r²SCAN relaxation (10 atoms, 486 k-points, 4 steps): 18 s on 16 vCPUs (AMD EPYC).", "r²SCAN single point with band energies (10 atoms, 256 k-points, bands at 126 k-points): 14 s on 16 vCPUs (AMD EPYC).", "r²SCAN single point with density of states (10 atoms, 147 k-points, 1,176-point k-mesh for the density of states): 30 s on 4 vCPUs (AMD EPYC).", "r²SCAN+SOC single point with density of states (10 atoms, 147 k-points, 1,176-point k-mesh for the density of states): 40 s on 16 vCPUs (AMD EPYC).", "Together these used 54 vCPU-minutes."]}}